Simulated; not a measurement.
{"formula": "Ca2Mn2N3", "space_group": "C2/m", "property": "magnetic moments under pressure", "method": {"name": "r²SCAN, from cells of slightly less and more volume with the shape and atoms relaxed, at 0 K", "program": "dft", "known_error": "In our tests of r²SCAN on three strongly magnetic metals, the net moment's fall with pressure was within 12% of the measured one in two of them, but three times too small in YFe₂, and in 29 crystals whose d ln m/d ln V was 1 or more, another meta-GGA found no magnetic order in half, and typically differed by a factor of two in the rest."}, "notes": ["The remaining notes are on the crystal's structure and ground state.", "r²SCAN can give a metal moments that are too large, or that the real one lacks, and can choose the wrong order."], "caution": "The crystal's structure or ground state is in some doubt; see the notes after the results.", "structure": {"cell": {"a": 10.729, "b": 3.254, "c": 5.572, "beta": 106.84}, "sites": [["Ca", "4i", 0.3859, 0, 0.6851], ["Mn", "4i", 0.1511, 0, 0.8863], ["N", "2a", 0, 0, 0], ["N", "4i", 0.2837, 0, 0.2407]], "relaxed_in": "r²SCAN", "starting_structure": "a calculated one, made by putting other elements into a structure from the Materials Project or the Crystallography Open Database and relaxing it with the learned potential PET-OMat"}, "values": {"log_moment_slope_with_log_volume": 0.81, "hydrostatic_bulk_modulus_GPa": 108}, "ground_state": {"method": "r²SCAN", "program": "dft", "energy_above_hull_meV_per_atom": 10, "magnetic_order": "antiferromagnetic"}, "notes_on_the_results": {"notes": ["With 2% less and more volume (steps of 0.02 in ln V), and the shape and atoms relaxed, in the same magnetic order, the pressure changes by +2.25 and −2.08 GPa, which is a bulk modulus of 108 GPa. Each 1% of volume changes a by 0.36%, b by 0.35% and c by 0.32%, and the angles too.", "The integral of the spin density's size, which is 1.06 μB per atom, changes by −1.65% when squeezed and by +1.59% when stretched, so d ln m/d ln V is 0.81.", "The remaining notes are on the crystal's structure and ground state.", "Without a U, r²SCAN may turn an insulating nitride with moments into a metal: in our tests HSE06 opened a gap of over 0.3 eV in 12 of 40 such metals."]}, "run_times": {"this_property": ["r²SCAN relaxation in a fixed cell, 7 runs (7 atoms, 972 k-points, spin-polarised): from 13 s (1 step) to 59 s (4 steps) on 16 vCPUs, summing to 3.9 min."]}}